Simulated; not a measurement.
{"material": "Zr₅Si₃ on O-terminated diamond(111)", "family": "contacts to diamond", "design": {"semiconductor": "diamond", "face": "(111)", "contact": "Zr5Si3", "termination": "O"}, "name": "Zr₅Si₃ on O-terminated diamond(111)", "semiconductor": "diamond", "semiconductor_face": "(111)", "contact": "Zr5Si3", "contact_structure": "Mn₅Si₃ type", "contact_space_group": "P6_3/mcm", "spin": "none, so any magnetic order is left out", "terminating_element": "O", "segregated_element": null, "method": "Periodic cells of alternating semiconductor and contact, each with two interfaces and its own orientation of the contact, which takes the strain. The learned potential PET-MAD chose each cell's endings and arrangement. Our DFT code then relaxed all but the semiconductor's middle in r²SCAN (PAW, 480 eV). A barrier joins r²SCAN's Fermi level to the bulk's HSE06 band edges through the electrostatic potential in that middle, with spin–orbit coupling in the valence edge. It and the interface energy are means of the cell's two interfaces. The interface energy is against the bulk semiconductor and the strained contact, whose strain energy is the learned potential's, at the chemical potentials given, which are in the middle of any range that is left free, and against the pure element for any added atoms. That with no reservoir has each cell at the potentials that favour it least, of those that the two crystals allow. A relaxation has settled once its forces are under 0.12 eV/Å and the next step promises under 0.03 eV, or once they are under 0.35 eV/Å and two steps have gained under 0.03 eV.", "check_against_measurements": {"summary": "This method failed its comparison with measurements on such contacts. Against published hole barriers of 38 contacts on bare or terminated diamond, it was 0.62 eV off (root mean square), and 0.31 eV too high on average. The difference between two contacts or terminations was 0.66 eV off, which ties with the 0.67 eV of predicting none. Compounds and interface energies are unchecked. That comparison came before terminated faces were made to keep their order, and a rerun of most of those cases was no better. The calculated gap is 5.30 eV, against a measured 5.47 (as quoted by Baumann and Nemanich, Journal of Applied Physics 83, 2072, 1998). So these values are this method's, and aren't known to be a real contact's.", "properties": {}}, "notes": ["with one cell, the barrier is that of the arrangement found, and another search could give a different one", "the interface energy includes the added atoms' binding, against their own gas or crystal, so it can be negative", "every interface is clean and at 0 K; the search lets the outer 3 to 4 Å of each crystal mix, which for a reactive metal can take up most or all of the contact, as that may be only 11 Å thick", "the search is short and can miss the lowest arrangement, and the barriers have no image lowering or band bending", "the k-mesh is shifted to leave out the zone's centre, so states at a band's very edge aren't sampled; a negative barrier means that the Fermi level lies in the band, and its size is rough", "VASP supplied the band edges' small steps from the k-mesh to the true extrema, and the spin–orbit shift", "each face has one terminating atom for each of its outer atoms, and the search favoured arrangements that keep that layer on it under the contact"], "electron_barrier_eV": 3.67, "hole_barrier_eV": 1.63, "hse06_band_gap_eV": 5.3, "interface_energy_J_per_m2": -5.46, "interface_energy_with_no_reservoir_J_per_m2": -5.0, "values_are": "means over the cells", "cells_without_a_result": 0, "barrier_standard_error_eV": 0.52, "barrier_standard_error_is": "from the 0.52 eV by which such a contact's cells usually scatter", "chemical_potentials_against_the_elements_eV": {"C": 0.0, "Zr": -0.7, "Si": -1.17}, "cells": [{"contact_face": "(0001)", "contact_strains_percent": [-5.5, -5.5], "area_angstrom2": 49.4, "formula": "C162O18Si12Zr24", "electron_barrier_eV": 3.67, "hole_barrier_eV": 1.63, "interface_energy_J_per_m2": -5.46, "k_mesh": [4, 4, 1], "largest_force_eV_per_angstrom": 0.161, "relaxation_settled": true, "thickest_mixed_layer_angstrom": 0.0, "contact_atoms": 36, "contact_atoms_over_3.6_angstrom_from_the_semiconductors": 28, "structure_from_the_learned_potential": {"lattice_angstrom": [[7.553, 0.0, 0.0], [-3.777, 6.541, 0.0], [4.211, -2.605, 35.587]], "species": ["Zr", "Zr", "Si", "Si", "Si", "Zr", "Zr", "Zr", "Zr", "O", "O", "O", "O", "O", "O", "O", "O", "O", "C", "C", "C", "C", "C", "C", "C", "C", "C", "C", "C", "C", "C", "C", "C", "C", "C", "C", "C", "C", "C", "C", "C", "C", "C", "C", "C", "C", "C", "C", "C", "C", "C", "C", "C", "C", "C", "C", "C", "C", "C", "C", "C", "C", "C", "C", "C", "C", "C", "C", "C", "C", "C", "C", "C", "C", "C", "C", "C", "C", "C", "C", "C", "C", "C", "C", "C", "C", "C", "C", "C", "C", "C", "C", "C", "C", "C", "C", "C", "C", "C", "C", "C", "C", "C", "C", "C", "C", "C", "C", "C", "C", "C", "C", "C", "C", "C", "C", "C", "C", "C", "C", "C", "C", "C", "C", "C", "C", "C", "C", "C", "C", "C", "C", "C", "C", "C", "C", "C", "C", "C", "C", "C", "C", "C", "C", "C", "C", "C", "C", "C", "C", "C", "C", "C", "C", "C", "C", "C", "C", "C", "C", "C", "C", "C", "C", "C", "C", "C", "C", "C", "C", "C", "C", "C", "C", "C", "C", "C", "C", "C", "C", "O", "O", "O", "O", "O", "O", "O", "O", "O", "Zr", "Zr", "Zr", "Zr", "Si", "Si", "Si", "Zr", "Zr", "Zr", "Zr", "Zr", "Si", "Zr", "Si", "Zr", "Si", "Zr", "Zr", "Si", "Zr", "Si", "Si", "Zr", "Zr", "Zr", "Zr"], "cartesian_positions_angstrom": [[4.301, 0.159, -13.639], [-2.165, 5.124, -13.607], [7.112, 0.238, -13.256], [3.906, 2.769, -13.206], [0.311, 3.982, -12.828], [1.503, 1.922, -11.436], [2.674, 4.843, -11.293], [5.949, 2.147, -11.238], [-0.383, 5.935, -11.04], [-0.003, 2.856, -9.998], [2.521, 2.984, -9.991], [6.29, 0.685, -9.936], [1.342, 0.667, -9.937], [1.21, 5.119, -9.898], [3.816, 0.831, -9.847], [3.826, 5.105, -9.827], [4.993, 2.957, -9.825], [-1.327, 4.979, -9.772], [0.001, 2.886, -8.557], [2.517, 2.932, -8.549], [6.294, 0.712, -8.527], [1.291, 0.709, -8.53], [1.248, 5.096, -8.489], [3.791, 5.09, -8.464], [3.788, 0.757, -8.463], [5.023, 2.923, -8.456], [-1.271, 5.062, -8.411], [1.252, 3.636, -8.02], [0.012, 1.438, -8.015], [2.522, 1.468, -7.997], [2.518, 5.816, -7.98], [3.766, 3.636, -7.963], [5.044, 1.46, -7.959], [-2.514, 5.815, -7.943], [-1.252, 3.617, -7.949], [-0.003, 5.82, -7.95], [1.256, 3.628, -6.453], [0.009, 1.454, -6.448], [2.517, 1.472, -6.443], [3.768, 3.629, -6.422], [2.514, 5.812, -6.432], [5.043, 1.457, -6.424], [-2.515, 5.82, -6.417], [-1.245, 3.62, -6.422], [-0.003, 5.813, -6.418], [1.26, 2.183, -5.929], [-0.001, 0.002, -5.911], [2.516, 4.356, -5.921], [3.777, 2.18, -5.919], [5.04, 4.354, -5.919], [0.008, 4.356, -5.918], [-1.259, 6.557, -5.913], [6.304, 2.172, -5.912], [1.258, 6.54, -5.906], [-0.005, 0.006, -4.369], [1.26, 2.182, -4.386], [-2.512, 4.361, -4.374], [2.514, 4.36, -4.373], [-1.257, 2.176, -4.371], [3.779, 2.176, -4.372], [2.522, 0.011, -4.365], [0.003, 4.367, -4.371], [5.039, 0.003, -4.359], [5.034, 2.908, -3.859], [3.775, 5.089, -3.864], [6.3, 0.73, -3.845], [0.004, 2.909, -3.856], [-1.259, 5.094, -3.854], [1.252, 0.735, -3.854], [2.518, 2.901, -3.86], [1.266, 5.083, -3.843], [3.78, 0.729, -3.847], [5.036, 2.907, -2.313], [3.777, 5.088, -2.313], [6.294, 0.727, -2.313], [0.0, 2.907, -2.313], [-1.259, 5.088, -2.313], [1.259, 0.727, -2.313], [2.518, 2.907, -2.313], [1.259, 5.088, -2.313], [3.777, 0.727, -2.313], [-1.259, 3.634, -1.799], [-2.518, 5.814, -1.799], [0.0, 1.454, -1.799], [1.259, 3.634, -1.799], [0.0, 5.814, -1.799], [2.518, 1.454, -1.799], [3.777, 3.634, -1.799], [2.518, 5.814, -1.799], [5.036, 1.454, -1.799], [-1.259, 3.634, -0.257], [-2.518, 5.814, -0.257], [0.0, 1.454, -0.257], [1.259, 3.634, -0.257], [0.0, 5.814, -0.257], [2.518, 1.454, -0.257], [3.777, 3.634, -0.257], [2.518, 5.814, -0.257], [5.036, 1.454, -0.257], [0.0, 4.361, 0.257], [-1.259, 6.541, 0.257], [1.259, 2.18, 0.257], [2.518, 4.361, 0.257], [1.259, 6.541, 0.257], [3.777, 2.18, 0.257], [5.036, 4.361, 0.257], [0.0, 0.0, 0.257], [-1.259, 2.18, 0.257], [0.0, 4.361, 1.799], [-1.259, 6.541, 1.799], [1.259, 2.18, 1.799], [2.518, 4.361, 1.799], [1.259, 6.541, 1.799], [3.777, 2.18, 1.799], [5.036, 4.361, 1.799], [0.0, 0.0, 1.799], [-1.259, 2.18, 1.799], [1.259, 5.088, 2.313], [3.777, 0.727, 2.313], [2.518, 2.907, 2.313], [3.777, 5.088, 2.313], [6.294, 0.727, 2.313], [5.036, 2.907, 2.313], [-1.259, 5.088, 2.313], [1.259, 0.727, 2.313], [0.0, 2.907, 2.313], [1.256, 5.086, 3.856], [3.769, 0.731, 3.854], [2.517, 2.901, 3.854], [3.774, 5.09, 3.859], [6.29, 0.728, 3.863], [5.028, 2.901, 3.845], [-1.264, 5.088, 3.849], [1.258, 0.727, 3.86], [0.001, 2.9, 3.844], [-1.264, 3.626, 4.348], [1.258, 3.628, 4.358], [0.002, 1.455, 4.366], [-0.007, 5.817, 4.355], [2.514, 5.812, 4.364], [5.025, 1.456, 4.365], [-2.518, 5.811, 4.361], [3.775, 3.632, 4.357], [2.516, 1.456, 4.364], [-1.263, 3.62, 5.884], [1.262, 3.628, 5.9], [-0.008, 5.819, 5.903], [2.516, 5.817, 5.912], [-2.521, 5.813, 5.906], [0.001, 1.453, 5.915], [3.767, 3.632, 5.9], [5.026, 1.455, 5.912], [2.515, 1.457, 5.912], [-2.516, 4.342, 6.4], [-0.008, 4.351, 6.382], [5.025, 0.007, 6.416], [2.513, 4.359, 6.414], [6.288, 2.169, 6.423], [0.003, 0.005, 6.416], [1.267, 2.181, 6.434], [3.769, 2.184, 6.437], [2.51, 0.01, 6.428], [-0.011, 4.354, 7.887], [-2.509, 4.342, 7.924], [5.021, 0.007, 7.957], [2.519, 4.365, 7.951], [-3.771, 6.54, 7.954], [6.296, 2.169, 7.968], [2.508, 0.01, 7.984], [1.272, 2.183, 7.996], [3.772, 2.184, 8.006], [1.216, 5.085, 8.395], [3.813, 5.083, 8.421], [-1.259, 5.076, 8.425], [0.006, 2.916, 8.452], [6.294, 0.697, 8.477], [5.05, 2.891, 8.505], [1.25, 0.731, 8.527], [3.756, 0.736, 8.528], [2.53, 2.938, 8.54], [1.067, 5.088, 9.755], [3.931, 5.081, 9.791], [-1.258, 5.019, 9.788], [0.008, 2.95, 9.82], [6.267, 0.61, 9.885], [5.092, 2.872, 9.909], [1.237, 0.758, 9.958], [3.717, 0.769, 9.964], [2.549, 3.036, 9.983], [2.464, 5.162, 10.967], [-0.263, 1.725, 11.233], [-1.306, 6.191, 11.261], [3.93, 2.429, 11.406], [5.124, 0.325, 12.797], [-1.653, 4.056, 13.195], [1.549, 1.509, 13.302], [3.8, 5.645, 13.595], [1.11, 4.123, 13.626], [-0.547, 6.408, 14.674], [6.469, 1.788, 14.662], [4.846, 4.017, 16.062], [-0.026, 4.099, 16.122], [2.129, 2.447, 16.046], [0.695, 0.17, 16.056], [2.153, 5.53, 16.689], [4.552, 1.359, 16.604], [-0.612, 2.036, 17.789], [-1.029, 6.191, 17.79], [5.136, 0.326, 18.979], [3.769, 2.701, 18.896], [1.448, 1.532, 19.489], [-1.606, 4.128, 19.467], [3.801, 5.801, 19.536], [1.085, 4.227, 19.535], [-0.588, 6.447, 20.926], [6.466, 1.805, 20.893]]}, "structure_relaxed_in_r2scan": {"lattice_angstrom": [[7.553, 0.0, 0.0], [-3.777, 6.541, 0.0], [4.333, -2.976, 35.758]], "species": ["Zr", "Zr", "Si", "Si", "Si", "Zr", "Zr", "Zr", "Zr", "O", "O", "O", "O", "O", "O", "O", "O", "O", "C", "C", "C", "C", "C", "C", "C", "C", "C", "C", "C", "C", "C", "C", "C", "C", "C", "C", "C", "C", "C", "C", "C", "C", "C", "C", "C", "C", "C", "C", "C", "C", "C", "C", "C", "C", "C", "C", "C", "C", "C", "C", "C", "C", "C", "C", "C", "C", "C", "C", "C", "C", "C", "C", "C", "C", "C", "C", "C", "C", "C", "C", "C", "C", "C", "C", "C", "C", "C", "C", "C", "C", "C", "C", "C", "C", "C", "C", "C", "C", "C", "C", "C", "C", "C", "C", "C", "C", "C", "C", "C", "C", "C", "C", "C", "C", "C", "C", "C", "C", "C", "C", "C", "C", "C", "C", "C", "C", "C", "C", "C", "C", "C", "C", "C", "C", "C", "C", "C", "C", "C", "C", "C", "C", "C", "C", "C", "C", "C", "C", "C", "C", "C", "C", "C", "C", "C", "C", "C", "C", "C", "C", "C", "C", "C", "C", "C", "C", "C", "C", "C", "C", "C", "C", "C", "C", "C", "C", "C", "C", "C", "C", "O", "O", "O", "O", "O", "O", "O", "O", "O", "Zr", "Zr", "Zr", "Zr", "Si", "Si", "Si", "Zr", "Zr", "Zr", "Zr", "Zr", "Si", "Zr", "Si", "Zr", "Si", "Zr", "Zr", "Si", "Zr", "Si", "Si", "Zr", "Zr", "Zr", "Zr"], "cartesian_positions_angstrom": [[4.287, 0.462, -13.619], [-2.195, 5.454, -13.712], [7.059, 0.544, -13.377], [3.913, 3.064, -13.268], [0.254, 4.309, -12.827], [1.539, 2.211, -11.414], [2.589, 5.399, -11.24], [5.909, 2.213, -11.234], [-0.636, 6.124, -10.953], [-0.02, 2.835, -9.977], [2.512, 3.005, -9.93], [6.307, 0.655, -9.951], [1.396, 0.682, -9.972], [1.108, 5.149, -9.899], [3.877, 0.886, -9.805], [3.813, 5.088, -9.827], [4.975, 2.945, -9.792], [-1.365, 4.909, -9.765], [-0.005, 2.883, -8.547], [2.514, 2.94, -8.52], [6.303, 0.714, -8.522], [1.298, 0.717, -8.542], [1.227, 5.106, -8.492], [3.785, 5.091, -8.462], [3.793, 0.763, -8.44], [5.02, 2.917, -8.434], [-1.277, 5.051, -8.415], [1.244, 3.638, -8.013], [0.016, 1.441, -8.026], [2.52, 1.474, -7.983], [2.51, 5.818, -7.979], [3.767, 3.642, -7.948], [5.049, 1.456, -7.94], [-2.516, 5.817, -7.952], [-1.255, 3.612, -7.936], [-0.006, 5.822, -7.942], [1.251, 3.635, -6.445], [0.013, 1.444, -6.448], [2.515, 1.464, -6.432], [3.769, 3.634, -6.418], [2.511, 5.818, -6.428], [5.05, 1.45, -6.41], [-2.516, 5.821, -6.42], [-1.251, 3.615, -6.41], [-0.003, 5.816, -6.411], [1.259, 2.184, -5.922], [0.001, -0.001, -5.916], [2.512, 4.362, -5.919], [3.778, 2.181, -5.91], [5.035, 4.36, -5.909], [-0.001, 4.356, -5.908], [-1.261, 6.549, -5.909], [6.307, 2.169, -5.907], [1.258, 6.54, -5.9], [-0.002, -0.001, -4.372], [1.257, 2.18, -4.373], [-2.516, 4.36, -4.368], [2.514, 4.36, -4.374], [-1.253, 2.174, -4.37], [3.778, 2.181, -4.37], [2.518, 0.004, -4.37], [0.002, 4.357, -4.368], [5.036, -0.002, -4.363], [5.038, 2.905, -3.855], [3.776, 5.086, -3.858], [6.296, 0.725, -3.851], [0.0, 2.904, -3.853], [-1.257, 5.089, -3.855], [1.258, 0.726, -3.856], [2.517, 2.907, -3.858], [1.259, 5.085, -3.852], [3.777, 0.728, -3.853], [5.036, 2.907, -2.313], [3.777, 5.088, -2.313], [6.294, 0.727, -2.313], [0.0, 2.907, -2.313], [-1.259, 5.088, -2.313], [1.259, 0.727, -2.313], [2.518, 2.907, -2.313], [1.259, 5.088, -2.313], [3.777, 0.727, -2.313], [-1.259, 3.634, -1.799], [-2.518, 5.814, -1.799], [0.0, 1.454, -1.799], [1.259, 3.634, -1.799], [0.0, 5.814, -1.799], [2.518, 1.454, -1.799], [3.777, 3.634, -1.799], [2.518, 5.814, -1.799], [5.036, 1.454, -1.799], [-1.259, 3.634, -0.257], [-2.518, 5.814, -0.257], [0.0, 1.454, -0.257], [1.259, 3.634, -0.257], [0.0, 5.814, -0.257], [2.518, 1.454, -0.257], [3.777, 3.634, -0.257], [2.518, 5.814, -0.257], [5.036, 1.454, -0.257], [0.0, 4.361, 0.257], [-1.259, 6.541, 0.257], [1.259, 2.18, 0.257], [2.518, 4.361, 0.257], [1.259, 6.541, 0.257], [3.777, 2.18, 0.257], [5.036, 4.361, 0.257], [0.0, 0.0, 0.257], [-1.259, 2.18, 0.257], [0.0, 4.361, 1.799], [-1.259, 6.541, 1.799], [1.259, 2.18, 1.799], [2.518, 4.361, 1.799], [1.259, 6.541, 1.799], [3.777, 2.18, 1.799], [5.036, 4.361, 1.799], [0.0, 0.0, 1.799], [-1.259, 2.18, 1.799], [1.259, 5.088, 2.313], [3.777, 0.727, 2.313], [2.518, 2.907, 2.313], [3.777, 5.088, 2.313], [6.294, 0.727, 2.313], [5.036, 2.907, 2.313], [-1.259, 5.088, 2.313], [1.259, 0.727, 2.313], [0.0, 2.907, 2.313], [1.26, 5.09, 3.856], [3.775, 0.73, 3.854], [2.519, 2.907, 3.853], [3.775, 5.088, 3.858], [6.296, 0.73, 3.858], [5.036, 2.906, 3.851], [-1.258, 5.089, 3.853], [1.261, 0.728, 3.857], [0.0, 2.907, 3.851], [-1.26, 3.63, 4.362], [1.261, 3.633, 4.364], [0.004, 1.457, 4.371], [-0.001, 5.821, 4.368], [2.517, 5.819, 4.373], [5.033, 1.456, 4.37], [-2.516, 5.815, 4.368], [3.777, 3.631, 4.366], [2.519, 1.457, 4.374], [-1.258, 3.626, 5.893], [1.262, 3.632, 5.902], [-0.004, 5.819, 5.907], [2.519, 5.82, 5.916], [-2.515, 5.814, 5.91], [0.006, 1.457, 5.916], [3.777, 3.63, 5.908], [5.032, 1.456, 5.915], [2.522, 1.458, 5.923], [-2.512, 4.348, 6.408], [-0.005, 4.356, 6.396], [5.027, 0.01, 6.426], [2.519, 4.36, 6.42], [6.293, 2.173, 6.427], [0.008, 0.008, 6.424], [1.271, 2.184, 6.44], [3.777, 2.184, 6.448], [2.515, 0.008, 6.435], [-0.009, 4.355, 7.903], [-2.506, 4.343, 7.932], [5.018, 0.009, 7.97], [2.519, 4.366, 7.96], [-3.766, 6.543, 7.961], [6.3, 2.165, 7.978], [2.511, 0.008, 7.994], [1.273, 2.192, 8.001], [3.776, 2.187, 8.022], [1.218, 5.092, 8.416], [3.814, 5.086, 8.432], [-1.26, 5.072, 8.442], [0.006, 2.915, 8.462], [6.296, 0.693, 8.483], [5.057, 2.891, 8.515], [1.253, 0.742, 8.524], [3.753, 0.741, 8.548], [2.53, 2.943, 8.548], [1.046, 5.081, 9.768], [3.961, 5.085, 9.795], [-1.257, 5.003, 9.801], [0.009, 2.949, 9.826], [6.274, 0.594, 9.889], [5.109, 2.861, 9.92], [1.224, 0.771, 9.955], [3.703, 0.762, 9.978], [2.546, 3.051, 9.98], [2.47, 5.158, 10.949], [-0.28, 1.723, 11.234], [-1.377, 6.179, 11.252], [3.943, 2.432, 11.406], [5.146, 0.296, 12.819], [-1.651, 4.057, 13.268], [1.507, 1.496, 13.395], [3.827, 5.663, 13.646], [1.122, 4.128, 13.692], [-0.518, 6.402, 14.73], [6.44, 1.745, 14.726], [4.892, 3.97, 16.042], [0.014, 4.072, 16.182], [2.184, 2.402, 16.046], [0.723, 0.151, 16.104], [2.216, 5.46, 16.826], [4.589, 1.305, 16.734], [-0.54, 2.034, 17.881], [-1.048, 6.096, 17.883], [5.175, 0.308, 19.04], [3.796, 2.721, 18.936], [1.5, 1.486, 19.594], [-1.556, 4.075, 19.648], [3.824, 5.769, 19.758], [1.116, 4.189, 19.689], [-0.507, 6.428, 21.035], [6.52, 1.716, 21.045]]}}], "notes_on_the_results": {"notes": ["the search could add or remove atoms at the chemical potentials given, as if from a reservoir, and the interface energy includes what that gained; had the two crystals been their only source, with pure elements left over, the same cells would give −5.00 J/m², or less if those elements reacted in turn"]}, "run_times": ["structure search with the learned potential PET-MAD (216 atoms): 1,250 s on 16 vCPUs (Intel Xeon).", "r²SCAN relaxation in our DFT code (216 atoms): 583 s on 16 vCPUs (Intel Xeon).", "r²SCAN single point in our DFT code (216 atoms): 530 s on 16 vCPUs (Intel Xeon)."]}